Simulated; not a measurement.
{"formula": "Sc2Ge2O7", "space_group": "C2/m", "property": "point defect", "of": {"defect": "Mg on Sc's site"}, "method": {"name": "r²SCAN supercell at one k-point, searched from several starting structures in PBEsol, corrected for its size, and set against HSE06's band edges", "program": "VASP 6.6.1, with our DFT code for the band edges and the permittivity, and pydefect 0.10.1 for the correction", "known_error": "Twenty-four acceptors' levels were 0.26 eV from measured ones on average, and mostly too deep; formation energies were 0.5 eV off for Schottky and Frenkel pairs, nearly all in halides, and a like calculation of neutral oxygen vacancies was 0.8 eV off."}, "notes": ["Charges from +1 to −1 were calculated, in a supercell of 66 atoms whose images lie 9.8 Å apart. There, at one mean-value k-point, away from Γ, VASP relaxed eight defect structures with PBEsol, and then, with r²SCAN, the best at each charge that the defect held. A relaxation stops, often at its first step in the second functional, once it is predicted to gain under 4 meV more in the first or 8 meV in the second, and that gain is counted. One that runs out of steps may have up to 50 meV left. The size correction (after Kumagai and Oba) uses a static permittivity of 12 to 43 by axis.", "Only the nearest neighbours are listed, so longer bonds may be left out.", "The remaining notes are on the crystal's structure and ground state.", "The gap in r²SCAN is typically 20 to 30% too narrow, by our tests."], "caution": "Some of these results are doubtful; see the notes after them.", "values": {"stable_charges": null, "transition_levels": null, "formation_energy_with_fermi_level_at_valence_band_top_eV": null, "formation_energy_with_fermi_level_in_mid_gap_eV": null}, "structure": {"cell": {"a": 6.569, "b": 8.696, "c": 4.921, "beta": 102.68}, "sites": [["Sc", "4g", 0, 0.3093, 0], ["Ge", "4i", 0.2369, 0, 0.4039], ["O", "2c", 0, 0, 0.5], ["O", "4i", 0.4128, 0, 0.7296], ["O", "8j", 0.2382, 0.1669, 0.2046]], "relaxed_in": "r²SCAN", "starting_structure": "a calculated one from the Open Quantum Materials Database"}, "ground_state": {"method": "r²SCAN", "program": "our DFT code", "energy_above_hull_meV_per_atom": 11, "magnetic_order": "none"}, "notes_on_the_results": {"notes": ["The perfect crystal gains by a distortion that a defect or a carrier set off in another calculation, so it is probably unstable at 0 K, and these numbers are for the undistorted form.", "The band edges are HSE06's, by our DFT code, 6.3 eV apart. Aligned by the mean electrostatic potential, HSE06's valence-band top lies 0.78 eV below r²SCAN's, and its conduction-band bottom 0.45 eV above r²SCAN's, whose gap is 5.11 eV with the supercell's settings. Unless it is said below, a deep level stays put while those edges move, so its depth changes by that edge's shift.", "The defect's levels aren't settled, since at a charge of +1 the whole cell rearranged. Started from the same rearrangement, the perfect supercell gains nothing that matters in PBEsol, so the rearrangement is the defect's own, and reaches too far for this cell.", "The study goes on without counting those runs of the defect, so none of the numbers below is settled. As the Fermi level rises through the gap, the defect's charge goes from 0 to −1. (0/−1) lies 1.68 eV above the valence-band top and 4.65 eV below the conduction-band bottom: its hole traps itself on a single O (one with 2 Ge neighbours). That comes from the closed shell's own orbital, counted from the band edge, which avoids the self-interaction that spreads such a carrier. This level moves with that edge, so HSE06's shift is no part of its depth. A missing state could only deepen the acceptor level.", "At a charge of −1, it has 6 O at 2.05 to 2.22 Å, where Sc had 6 O at 2.07 to 2.18 Å. At a charge of 0 the defect has the trapped hole. 69% of its orbital is on one O, with 19% on another O nearby. The first O's 2 bonds to Ge, of 1.74 to 1.76 Å, lengthen by 0.13 Å. Another bond of 2.43 Å, between one Ge and one O, shortens by 0.38 Å. Farther out, one O at 5.06 Å moves most, by 0.84 Å.", "Formation energy, not settled: 0.05 eV with the Fermi level in mid-gap (1.54 eV at the valence-band top and −3.11 eV at the conduction-band bottom), under the conditions of growth that favour the defect most, with chemical potentials, counted from the elements at 0 K, of −5.20 eV for Mg and −8.10 eV for Sc, in equilibrium with O₂ gas at 1000 K and 1 bar and solid MgGeO₃ from the Materials Project. Where the energy is below zero, the defect would form until it had moved the Fermi level. These energies put the crystal 3 meV per atom above its competing phases of other formulas, which is within the functional's error, so it is taken as level with them, which narrows the chemical potentials' range or fixes them.", "At a charge of 0 the defect can capture an electron from the conduction-band bottom, which frees 4.65 eV. Its luminescence isn't settled, since its levels aren't, so these numbers are only for information. The atoms then move, by 7.7 amu^½ Å in mass-weighted distance, and give 1.78 eV to phonons, so the emission peaks at 2.87 eV. Of that relaxation, 0.43 eV is the correction for the cell's size, mostly for the ions' polarisation beyond it. The motion and its forces are only those within the cell. By the forces that set off that motion, the phonons' mean energy is 49 meV, and so the Huang–Rhys factor is 36. That makes the band 0.70 eV wide at half its height in the cold, and 0.81 eV at 300 K. The two states' parabolas cross 1.2 eV up, which is the classical barrier to capture without light. Any error in HSE06's gap passes into these energies.", "At a charge of +1 at least one starting structure didn't settle, or rearranged the whole cell, and is left out. At a charge of +1, r²SCAN's own state would be stable. It is left out, since this method can't put a further hole's energy on the same footing as the trapped first one's, so the defect may well turn positive.", "These further numbers aren't settled. A state at a charge of +1 isn't counted, since the whole cell rearranged. If it is counted, then by r²SCAN's own states, at +1, 0 and −1, without the trapped one, (+1/0) lies 1.10 eV above the valence-band top.", "The remaining notes are on the crystal's structure and ground state.", "The crystal lies 11 meV per atom above another structure of this formula, one from the Materials Project in space group Fd-3m."]}, "run_times": {"this_property": ["Our DFT code, r²SCAN single point (11 atoms, 80 k-points): 5 s on 4 vCPUs (AMD EPYC).", "Our DFT code, HSE06 single point with band energies (11 atoms, 48 k-points, bands at 2 k-points): 27 s on 16 vCPUs (AMD EPYC).", "Our DFT code, r²SCAN single point with band energies (11 atoms, 144 k-points, bands at 4 k-points): 7 s on 4 vCPUs (AMD EPYC).", "Our DFT code, r²SCAN DFPT Γ-point phonons, permittivity and Born charges with their ground state (11 atoms, 80 k-points, further k-points of its own for the field's response): 20 s on 16 vCPUs (AMD EPYC).", "pydefect, finite-size charge corrections, 15 runs: 2 to 4 s each on 4 vCPUs (AMD EPYC), summing to 40 s.", "Its runs, timed or not, include those on the perfect crystal, and any on an element, but not those behind its hull of competing phases."]}}